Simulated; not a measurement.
{"title": "A matched pair for the selective deposition of Ru: Ru(EtCp)₂, with pyridine as the inhibitor, on oxidised Ru and on SiOCH", "precursor": "Ru(EtCp)₂ [bis(ethylcyclopentadienyl)ruthenium]", "inhibitor": "pyridine", "series": ["Selective deposition: Ru(EtCp)₂ [bis(ethylcyclopentadienyl)ruthenium], after pyridine, on two surfaces. The first is each member in turn, and the second is methylated amorphous SiO₂ (a model of SiOCH), with 2.8 Si–CH₃ and 1.4 OH per nm²", "Selective deposition: Ru(EtCp)₂ [bis(ethylcyclopentadienyl)ruthenium], after each inhibitor, on two surfaces. The first is a disordered RuO₂ layer on Ru(0001), with 3.8 OH per nm² (a model of ruthenium's native oxide), and the second is methylated amorphous SiO₂ (a model of SiOCH), with 2.8 Si–CH₃ and 1.4 OH per nm²"], "method": "Plane-wave PAW DFT, on periodic slabs. Learned potentials quenched any glass and proposed the poses and paths, and r²SCAN+rVV10 refined the lowest, so it gives the structures, bond lengths and charges. The other functionals' energies are single points on those structures, with hybrids only where the slab has a gap. A lower pose or path may exist, and only a few sorts of first reaction were searched. On a layer those were up to three sorts at what is left of the surface, and one attack on the inhibitor.", "known_errors": "Such calculations failed our test of whether they predict a measured selectivity. A kinetic rule, which we fixed beforehand, turned their energies into a call of growth on one surface, on the other, or with no selectivity. It was right for 22 of 50 published cases (44%), where always saying “no selectivity” is right for 25. Of the 25 selective cases it got 6 and had 3 backwards, and it called 9 of the other 25 selective. Where all the functionals agreed it was right for 19 of 38. On 24 further cases it got 11, as does that same guess. This tests the slabs, the energies and that rule together, and says nothing of any one energy's accuracy. The simpler comparisons of rates that are given here weren't tested themselves, and neither they nor the methods' agreement should be read as a forecast of whether or where a film grows. Each surface is one small, ideal patch, which is taken to stay as it is. A rate is that of the most reactive site that was found, however scarce, so a face with few such sites can seem as reactive as one with many. Steps, grain boundaries, dirt, later reactions, the precursor's decomposition in the gas and the growth of nuclei are left out, so a ratio of first steps' rates isn't a film's selectivity. This method's transition states missed our check against measurements: r²SCAN+rVV10 put 18 of 19, mostly of small molecules on silicon and metals, lower against the gas than experiments do, and was off by 0.38 eV on average (76% of their mean size, or 3.7 decades in a rate at 250 °C), and rev-vdW-DF2 by 0.30 eV (59%). A second check judged r²SCAN+rVV10's mean errors by pass marks that we fixed beforehand. Its measurements are mostly of small molecules, and its desorptions mostly of weakly bound ones, near 200 K. The 55 free-energy barriers to desorption from metals were 22% off, mostly too high, which passes, but is no better than guessing one value for all (rev-vdW-DF2 was 30% off, mostly too low, and misses). Without Au and Ag r²SCAN+rVV10's error is 32%, which would miss. The 31 on bare oxides and graphite were 18% off, which passes (rev-vdW-DF2 was 29% off, and misses). The 20 prefactors of desorption were 1.5 decades off, mostly too high, which only just passes, but is no better than guessing one value for all. The 16 free-energy barriers to a first reaction on metals were 26% off, mostly too low, which misses (rev-vdW-DF2 was 26% off, mostly too low, and misses). The 14 free-energy barriers to a layer's decomposition on metals were 51% off, mostly too high, which misses, and is no better than guessing one value for all (rev-vdW-DF2 was 50% off, and misses). The worst was four times too high, in a perfect layer that left its fragments no free site, and 3 more layers gave no value. The 10 chances that a precursor reacts at a collision were 4.2 decades off, too high in 8, which misses, and is no better than guessing one value for all (rev-vdW-DF2 was 4.0 decades off, too high in 8, and misses). About half of those references are our estimates from the dose that saturates a face, whereas the calculation is for its best site. The 12 chances that H₂ or CH₄ reacts at a collision with a metal were 1.6 decades off, too high in 12, which passes (rev-vdW-DF2 was 1.0 decades off, too high in 10, and passes). The 43 full layers' densities were 27% off, which misses. On metals the outcome was right for 42 of 43 molecules that react on heating, and 18 of 27 that leave whole, which misses. Another 5 of its slowest cases hadn't ended. No rate was checked for a precursor of Mo, Ru or Hf, on a native oxide, or for any precursor on a layer. The SiOCH slab may not be in its lowest form. ", "definitions": "Energies are electronic ones, in eV, with no zero-point term. A binding energy, a top and a reaction energy count from the surface and the molecule apart, and are negative where they lie lower. A reaction's top is its highest saddle, or what stands in for one, and its products may lie higher still. Its barrier is that top above the whole molecule's bound state, as it's given. No barrier was searched between that state and the gas or a path's start, so the desorption barrier is taken as the binding's size. A reaction's values are those of the site where its path was followed, and its product may lie lower at another. A table of the fastest reaction's rates takes each method's own fastest at each temperature. But on a layer each reaction's way in from the gas was followed too, and gives the top where it's the harder step. A star marks what is bound to the surface, and ·H a molecule or ligand that has taken up a hydrogen.", "rates": {"about": "Rates are by transition-state theory, from each named method's energies on r²SCAN+rVV10's structures, with a value for each temperature. The spread is the range of the methods' logarithms. rev-vdW-DF2 and optB88-vdW are close kin, so their agreement shows little. Gases are ideal, with their translation, rigid rotation, symmetry number and spin. Calculated vibrations are r²SCAN+rVV10's harmonic ones, of the whole molecule and of the surface's light atoms that it engages. A small imaginary one counts as real, and any under 50 cm⁻¹ is raised to that. Estimated vibrations come from a rule of ours, which turns a gas's rigid motions into soft vibrations and is fitted to calculated ones, so their prefactors are only typical ones. On 919 calculated states, most of them outside that fit, it misses the free energy's thermal part by 12% on average (about 13-fold in a rate at 280 °C), and by far more with bulky ligands, so it's shifted to match a like calculated state where there is one. For a bulky precursor that is bonded or reacting on an insulator's layer, that shift instead comes from fits of ours to how tightly its structure is held, made on about 4,000 calculated states. With each face left out in turn, they miss those states' thermal part by 5% on average (about threefold in a rate at 250 °C). They're less sure in the most crowded states, and at a top that is no saddle. On a conductor's layer the same fits are used, and are less sure, since they were made on insulators. They're corrected there by half of their mean miss on the clean face, for that precursor or else for others. Every site is taken to cover 0.2 nm², to match the calculated one, to ignore its neighbours and to trap each molecule that strikes it while it's empty. Desorption follows from that by detailed balance. “At once” marks a constant over kT/h, about 10¹³ s⁻¹, where this theory fails and no spread is given. A reaction's rate is how fast an unreacted site is converted for good, if that were its only reaction. A product can fall back until its by-product leaves, or until a further step uses it up, which is assumed to take a second. Only the time that a site spends unreacted is counted, so a rate can exceed that step's. The rate includes the wait for a molecule, so it can't exceed the collisions, and methods that all reach that limit may still differ on the barrier. Tunnelling, other conformers and a weakly bound molecule's free gliding are left out, so the spread isn't the whole error. These are single steps on an ideal face, and not rates of growth.", "celsius": [150, 250, 350], "pressures_Pa": {"precursor": 10, "inhibitor": 100}}, "surfaces": {"oxidised Ru": {"is": "a disordered RuO₂ layer on Ru(0001), with 3.8 OH per nm² (a model of ruthenium's native oxide)", "note": "This is one patch of 1.6 nm², whose sites differ from each other and from other patches', and it has many forms of much the same energy. Its thickness and oxygen content were set, and not calculated. In r²SCAN+rVV10 some of its Ru have weak moments, which weren't checked against a measurement.", "work_function_eV": {"r²SCAN+rVV10": 5.54}}, "SiOCH": {"is": "methylated amorphous SiO₂ (a model of SiOCH), with 2.8 Si–CH₃ and 1.4 OH per nm²", "note": "This is one patch of 1.5 nm² of one glass, whose sites differ from each other and from other patches'. It has strained small rings, and hollows about 5 Å deep. Its methyls are all on top, where a real low-k film also has them inside, and often pores.", "slab's_band_edges_from_the_vacuum_eV": {"r²SCAN+rVV10": {"highest_filled": -7.73, "lowest_empty": -1.43}, "HSE06-D3(BJ)": {"highest_filled": -8.57, "lowest_empty": -1.24}}}}, "precursor_on_the_clean_surfaces": {"SiOCH": {"cell": "1.45 nm², 109 atoms before the gas, 1×1 k-points and 540 eV", "whole_molecule": {"shortest_distances_Å": {"its C to the face's H": 2.1}, "bader_charge_of_the_bound_molecule_e": 0.03, "binding_energy_eV": {"r²SCAN+rVV10": -0.84, "rev-vdW-DF2": -0.77, "optB88-vdW": -1.1, "HSE06-D3(BJ)": -0.97, "ωB97M-V": -0.9, "spread": "0.33 eV (39%)"}, "vibrations": "calculated", "desorption": {"log10_prefactor_per_second_at_250_C": 17.3, "log10_rate_constant_per_second": {"r²SCAN+rVV10": [8.6, 10.3, 11.4], "rev-vdW-DF2": [9.3, 10.9, 11.9], "optB88-vdW": [5.5, 7.8, 9.3], "HSE06-D3(BJ)": [7.0, 9.0, 10.3], "ωB97M-V": [7.8, 9.6, 10.8], "spread": [3.8, 2.6]}}}, "fastest_reaction_by_r²SCAN+rVV10_at_250_C": {"equation": "O–H* + Ru(EtCp)₂ → O–Ru(EtCp)* + EtCpH", "doubts": ["Some of these results are doubtful; see the notes after them."], "sort": "exchange of its EtCp with the face's O–H", "lengths_at_its_top_Å": {"O–H, parting": 1.24, "H–C, forming": 1.35, "Ru–O, forming": 2.17}, "barrier_eV": {"r²SCAN+rVV10": 2.02, "rev-vdW-DF2": 1.98, "optB88-vdW": 1.91, "HSE06-D3(BJ)": 2.21, "ωB97M-V": 2.35, "spread": "0.44 eV (22%)"}, "top_eV": {"r²SCAN+rVV10": 1.18, "rev-vdW-DF2": 1.2, "optB88-vdW": 0.81, "HSE06-D3(BJ)": 1.24, "ωB97M-V": 1.44, "spread": "0.63 eV (53%)"}, "desorption_barrier_of_the_by_product_eV": {"r²SCAN+rVV10": 1.73, "rev-vdW-DF2": 1.62, "optB88-vdW": 1.71, "HSE06-D3(BJ)": 1.57, "ωB97M-V": 1.57, "spread": "0.16 eV (9%)"}, "vibrations": "calculated", "log10_prefactor_per_second_at_250_C": 12.2, "notes_on_the_results": {"doubts": ["A stretch of its way has no located saddle, and a higher one may lie there."]}}, "log10_rate_of_the_fastest_reaction_per_site_per_second": {"r²SCAN+rVV10": [-18.6, -14.5, -11.5], "rev-vdW-DF2": [-17.8, -13.6, -10.9], "optB88-vdW": [-13.9, -10.6, -8.3], "HSE06-D3(BJ)": [-18.7, -14.3, -11.4], "ωB97M-V": [-19.5, -15.1, -12.5], "spread": [5.6, 4.5, 4.2]}}}, "inhibitor_on_the_clean_surfaces": {"oxidised Ru": {"doubts": ["Some of these results are doubtful; see the notes after them."], "whole_molecule": {"shortest_distances_Å": {"its N to the face's Ru": 2.05}, "bader_charge_of_the_bound_molecule_e": 0.25, "binding_energy_eV": {"r²SCAN+rVV10": -1.71, "rev-vdW-DF2": -1.36, "optB88-vdW": -1.5, "spread": "0.35 eV (20%)"}, "vibrations": "calculated", "desorption": {"log10_prefactor_per_second_at_250_C": 17.3, "log10_rate_constant_per_second": {"r²SCAN+rVV10": [-1.5, 2.1, 4.5], "rev-vdW-DF2": [2.6, 5.5, 7.4], "optB88-vdW": [1.0, 4.2, 6.3], "spread": [4.1, 3.4, 2.9]}}}, "fastest_reaction_by_r²SCAN+rVV10_at_250_C": {"equation": "pyridine → C₅H₄N* + H*, by C–H scission (one of its paths)", "sort": "scission of one of its C–H bonds", "lengths_at_its_top_Å": {"C–H, parting": 1.25, "H–O, forming": 1.39, "C–O, forming": 1.43}, "bader_charge_of_the_gas's_atoms_at_its_end_e": 1.32, "barrier_eV": {"r²SCAN+rVV10": 2.06, "rev-vdW-DF2": 1.9, "optB88-vdW": 1.95, "spread": "0.16 eV (8%)"}, "top_eV": {"r²SCAN+rVV10": 0.35, "rev-vdW-DF2": 0.53, "optB88-vdW": 0.45, "spread": "0.18 eV (51%)"}, "reaction_energy_eV": {"r²SCAN+rVV10": -1.74, "rev-vdW-DF2": -1.23, "optB88-vdW": -1.34, "spread": "0.51 eV (29%)"}, "vibrations": "calculated", "log10_prefactor_per_second_at_250_C": 12.4}, "log10_rate_of_the_fastest_reaction_per_site_per_second": {"r²SCAN+rVV10": [-10.5, -6.2, -3.2], "rev-vdW-DF2": [-8.6, -4.9, -4.2], "optB88-vdW": [-9.2, -5.1, -3.5], "spread": [1.9, 1.3, 1.0]}, "other_reactions": [{"equation": "pyridine → C₅H₄N* + H*, by C–H scission (one of its paths)", "r²SCAN+rVV10": {"reaction_energy_eV": -0.55}, "notes_on_the_results": {"doubts": ["At 250 °C its product mostly falls back."]}}, {"equation": "pyridine → C₅H₅N*, with new covalent bonds", "doubts": ["Some of these results are doubtful; see the notes after them."], "r²SCAN+rVV10": {"top_eV": 0.51, "reaction_energy_eV": -0.39}, "notes_on_the_results": {"doubts": ["At 250 °C its product mostly falls back.", "A stretch of its way has no located saddle, and a higher one may lie there."]}}], "notes_on_the_results": {"doubts": ["The face has rearranged under the bound molecule, in that 1 of its Ru–O bonds parted. The binding includes that, and no barrier to it was searched for."]}}, "SiOCH": {"cell": "1.45 nm², 109 atoms before the gas, 1×1 k-points and 540 eV", "whole_molecule": {"shortest_distances_Å": {"its N to the face's H": 1.63}, "bader_charge_of_the_bound_molecule_e": 0.08, "binding_energy_eV": {"r²SCAN+rVV10": -0.84, "rev-vdW-DF2": -0.81, "optB88-vdW": -0.98, "HSE06-D3(BJ)": -0.92, "ωB97M-V": -0.82, "spread": "0.17 eV (20%)"}, "vibrations": "calculated", "desorption": {"log10_prefactor_per_second_at_250_C": 16.6, "log10_rate_constant_per_second": {"r²SCAN+rVV10": [7.7, 9.4, 10.6], "rev-vdW-DF2": [8.1, 9.7, 10.8], "optB88-vdW": [6.1, 8.1, 9.4], "HSE06-D3(BJ)": [8.6, 9.9], "ωB97M-V": [8.0, 9.6]}}}, "reactions": "None was found, of the sorts that are searched."}}, "inhibitor_layers": {"oxidised Ru": {"form": "a layer of whole pyridine molecules (pyridine → pyridine*)", "doubts": ["Some of these results are doubtful; see the notes after them."], "molecules_in_the_cell": 3, "molecules_per_nm2": 1.9, "height_Å": 4.4, "bonds_to_the_face": {"N–Ru": {"for_each_molecule": 1.0, "mean_Å": 2.07}}, "share_of_the_face_hidden_from_above": 0.42, "widest_opening_from_above_Å": 6.2, "widest_opening_with_one_missing_Å": 7.8, "face's_protons_left_in_the_cell": {"O–H": 6}, "energy_of_adding_the_first_eV": {"r²SCAN+rVV10": -1.68, "rev-vdW-DF2": -1.48, "optB88-vdW": -1.62, "spread": "0.20 eV (12%)"}, "notes_on_the_results": {"doubts": ["The layer that we call full hides 42% of the face, not counting the face's own groups, and has an opening 6.2 Å wide. One more molecule can be added, and only our criterion on its energy stops the layer there."]}}, "SiOCH": {"no_layer": "No layer was built, since by r²SCAN+rVV10 the whole molecule leaves within a second even at 100 °C, and no reaction that was found would leave a lasting product within an hour at 1 kPa and up to 400 °C."}}, "precursor_on_a_full_layer": {"oxidised Ru": {"note": "These take the layer as given, though r²SCAN+rVV10 doesn't show it to stay at 150 or 250 or 350 °C.", "not_searched": ["No attack on the inhibitor was searched, since none of the usual sorts suits it and this precursor.", "The clean face's reaction Ru(EtCp)₂ → Ru(EtCp)* + EtCp* wasn't searched here."], "whole_molecule": {"shortest_distances_Å": {"its H to the face's Ru": 2.9}, "height_of_its_Ru_above_the_undisturbed_layer's_highest_heavy_atom_Å": -1.2, "bader_charge_of_the_bound_molecule_e": 0.02, "binding_energy_eV": {"r²SCAN+rVV10": -1.17, "rev-vdW-DF2": -0.95, "optB88-vdW": -1.39, "spread": "0.44 eV (38%)"}, "vibrations": "estimated", "desorption": {"log10_prefactor_per_second_at_250_C": 18.2, "log10_rate_constant_per_second": {"r²SCAN+rVV10": [5.7, 8.1, 9.7], "rev-vdW-DF2": [8.3, 10.2, 11.5], "optB88-vdW": [3.0, 5.9, 7.9], "spread": [4.3, 3.6]}}}, "fastest_reaction_by_r²SCAN+rVV10_at_250_C": {"equation": "Ru(EtCp)₂ → C₁₄H₁₇Ru* + H*, by C–H scission, and then H₂O leaves to the gas", "doubts": ["Some of these results are doubtful; see the notes after them."], "sort": "scission of one of its C–H bonds", "lengths_at_its_top_Å": {"C–H, parting": 1.28, "H–O, forming": 1.35}, "barrier_eV": {"r²SCAN+rVV10": 1.07, "rev-vdW-DF2": 1.22, "optB88-vdW": 1.42, "spread": "0.35 eV (33%)"}, "top_eV": {"r²SCAN+rVV10": -0.1, "rev-vdW-DF2": 0.27, "optB88-vdW": 0.03, "spread": "0.37 eV (370%)"}, "reaction_energy_with_the_by_product_in_the_gas_eV": {"r²SCAN+rVV10": 0.24, "rev-vdW-DF2": 0.4, "optB88-vdW": 0.16, "spread": "0.24 eV (100%)"}, "desorption_barrier_of_the_by_product_eV": {"r²SCAN+rVV10": 0.92, "rev-vdW-DF2": 0.66, "optB88-vdW": 0.68, "spread": "0.26 eV (28%)"}, "vibrations": "estimated", "log10_prefactor_per_second_at_250_C": 12.4, "notes_on_the_results": {"doubts": ["The search met a form of the layer that lies 0.18 eV below the one that it was given, and its energies count from that.", "Other bonds changed too, or an inhibitor was pushed up, and the energies include that."]}}, "log10_rate_of_the_fastest_reaction_per_site_per_second": {"r²SCAN+rVV10": [-0.6, -0.7, -0.8], "rev-vdW-DF2": [-4.7, -4.2, -3.8], "optB88-vdW": [-3.0, -1.8, -1.8], "spread": [4.1, 3.5, 3.0]}, "other_reactions": [{"equation": "O–H* + Ru(EtCp)₂ → O–Ru(EtCp)* + EtCpH", "doubts": ["Some of these results are doubtful; see the notes after them."], "r²SCAN+rVV10": {"top_eV": 0.64, "reaction_energy_with_the_by_product_in_the_gas_eV": 0.18}, "notes_on_the_results": {"doubts": ["Its saddle wasn't followed down to the reactants and the products.", "The search met a form of the layer that lies 0.18 eV below the one that it was given, and its energies count from that."]}}], "notes_on_the_results": {"doubts": ["The search met a form of the layer that lies 0.18 eV below the one that it was given, and its energies count from that."]}}}, "comparison": {"about": "These are calculated steps on ideal slabs, and no forecast of whether or where a film grows, even where the methods agree. A rule that we built on such steps called 22 of 50 published cases of selective deposition rightly (44%), where always saying “no selectivity” gets 25. What follows comes from the same states as the rates above. The precursor's uptake is how often an empty site gains it for at least a second. Where the bound molecule stays that long, every collision is assumed to count, less any that a calculated saddle before that state turns back. Otherwise it's the collisions times the chance of its likeliest reaction that leaves its central atom there. It has a range where a product can fall back or carry that atom off, or where the whole molecule, if it ignored its neighbours, would fill most sites but leaves within a second, as the further step that uses that state up takes a second or no time. Where r²SCAN+rVV10 has a by-product leave within that second, its calculated exit is the further step, and gives no range. By our own criterion the inhibitor stays where a lone molecule takes the layer's form within 100 s at 100 Pa, and then can't return to the gas within a second. A form that loses an H to a metal, or an acidic one to a bare metallic nitride's N or a metal's adsorbed O (whose hop to the metal is assumed), stays instead unless it's over 0.2 eV uphill in free energy, with that H adsorbed or gone as H₂ at 0.1 Pa, and always where we lack the H's energy. The layer is then taken to be complete, unless heat removes one of its molecules, or takes one over the top of a scission on a metal (other than a β hydrogen's), within a second, which may only thin it, and the precursor then has no rate. Nor has it where a form that wouldn't last crosses such a top, or loses one of two fragments other than H, sooner than it returns to the gas. Otherwise, where no form stays the surface is taken to be clean, though a few molecules may still break there, and where only another form does, whose layer wasn't calculated, the precursor has no rate. A layer is full by our own cut-off on what a further molecule gains, and a missing molecule's site is as it was before the inhibitor came. Further bonds, cross-links and reactions of a molecule's leftover ligands are left out, and only a few sorts of loss were searched. A form that has given off a by-product is assumed not to return, though on a hydroxylated oxide it might, by taking a neighbouring OH's proton.", "the_inhibitor's_fate": {"oxidised Ru": {"r²SCAN+rVV10": ["is thinned by heat", "reacts too slowly to stay", "reacts too slowly to stay"], "rev-vdW-DF2": ["reacts too slowly to stay", "reacts too slowly to stay", "doesn't stay"], "optB88-vdW": ["has no known fate (its layer's energies and a lone molecule's disagree)", "reacts too slowly to stay", "reacts too slowly to stay"]}, "SiOCH": {"r²SCAN+rVV10": ["doesn't stay", "doesn't stay", "doesn't stay"], "rev-vdW-DF2": ["doesn't stay", "doesn't stay", "doesn't stay"], "optB88-vdW": ["doesn't stay", "doesn't stay", "doesn't stay"], "HSE06-D3(BJ)": ["doesn't stay", "doesn't stay", "doesn't stay"], "ωB97M-V": ["doesn't stay", "doesn't stay", "doesn't stay"]}}, "log10_of_the_precursor's_uptake_on_oxidised Ru_over_that_on_SiOCH": {"without the inhibitor": {"r²SCAN+rVV10": ["18.7 to 22.7", 17.6, "12.0 to 14.4"], "rev-vdW-DF2": ["16.8 to 19.8", "13.3 to 15.1", "8.3 to 12.0"], "optB88-vdW": ["14.4 to 18.1", 13.7, "8.6 to 11.9"], "spread": [4.6, 4.3]}}, "at_250_C": {"the inhibitor": "By r²SCAN+rVV10, on oxidised Ru the inhibitor reacts too slowly to stay, and on SiOCH it doesn't stay.", "without the inhibitor": "By r²SCAN+rVV10, on oxidised Ru the precursor is taken up by reacting (Ru(EtCp)₂ → C₁₄H₁₇Ru* + H*, by C–H scission), at very roughly 10^3 s⁻¹. On oxidised Ru the top is approximate, so the rate is rough. On SiOCH the precursor is taken up by reacting (O–H* + Ru(EtCp)₂ → O–Ru(EtCp)* + EtCpH), at under 10^-10 s⁻¹. On SiOCH part of that reaction's way has no calculated top, so the rate may be too high. Its calculated uptake is at least tenfold faster on oxidised Ru by all 3 methods."}}, "run_times": {"about": "Measured hours of all the calculations that this pair draws on, most of which other records share. A card is a GPU.", "programs": ["dft", "dft", "PET-MAD-S 1.6.0", "PET-OMat-S 1.0.0", "dft-python", "dft-python", "simple-dftd3 1.7"], "r²SCAN+rVV10": {"core_hours": 4034.64, "card_hours": 7.37}, "rev-vdW-DF2": {"core_hours": 231.74}, "optB88-vdW": {"core_hours": 304.86}, "HSE06-D3(BJ)": {"core_hours": 0.14, "card_hours": 0.04}, "ωB97M-V": {"core_hours": 0.31, "card_hours": 0.1}, "searches, and other runs": {"core_hours": 1459.9, "card_hours": 0.16}}}